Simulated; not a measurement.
{"material": "amorphous C₅₄Si₄₆ at 2.598 g/cm³", "family": "covalent amorphous films", "design": {"base": "C", "second": "Si", "second_percent": 46, "third": null, "third_percent": 0, "fourth": null, "fourth_percent": 0, "packing": 99}, "nominal_atomic_percent": {"C": 54.0, "Si": 46.0}, "method": "One cell of this glass, which learned potentials quenched from the melt and DFT then relaxed. One cell's values scatter about the glass's. Springs hindered gas molecules from forming while it was hot, and where there is Si they also hinder any O from bonding to C or H. The density is an input. So fast a quench leaves far more dangling bonds than a real film has, and the composition may really crystallise or unmix. VASP then calculated the cells in r²SCAN+rVV10 at one k-point, without spin. A cell counts as relaxed if no force is over 0.15 eV/Å. A learned potential proposes how the ions follow a strain or a field, and directions in which it slides are pinned. That can leave one cell's modulus a fifth too high. The moduli are Voigt's averages, an upper bound. Neighbours are counted within 0.4 Å of the sum of their covalent radii but not across four-membered rings, and their means are over the atoms other than hydrogen. The mean bond length averages each kind of bond's median, and leaves out bonds to hydrogen. The formation energy is from the elements' crystals and molecules, whose runs had their own cutoff and k-meshes, with no correction. The electrons' responses are plain r²SCAN's. The spectrum is of independent electrons on a finer mesh, with the empty bands raised by HSE06's shift. The index is at 633 nm, from ε∞ in a finite field, with that spectrum's dispersion. A defect's absorption can pull a cell's index below √ε∞.", "check_against_measurements": {"summary": "Against measurements on deposited films, at their measured densities, this method's mean error, and its root-mean-square error in a change, were: Young's modulus 15% high and 31% (9 cases, and 4 with no value); index 31% high and 76% (10 cases, and 7 with no value); dielectric constant κ 4% low and 23% (13 cases, and 1 with no value). Over amorphous materials of all sorts, they were 1% high and 2% for 50 bond lengths, and 1% high and 13% for 53 coordination numbers. The index did no better than predicting no change. No formation energy or thermal conductivity was compared.", "properties": {"Young's modulus": {"bar": "missed, with an error in a change of 31%, against a bar of 22% and 143% for predicting no change", "least_change_taken_as_resolved": "37%"}, "dielectric constant κ": {"bar": "missed, with an error in a change of 23%, against a bar of 15% and 40% for predicting no change", "least_change_taken_as_resolved": "27%"}, "mean bond length": {"bar": "missed, with an error in a change of 2.7% among films, against a bar of 2% and 22% for predicting no change", "least_change_taken_as_resolved": "4%"}, "mean coordination number": {"bar": "missed, with an error in a change of 13% (15% among films), against a bar of 10% and 69% for predicting no change", "least_change_taken_as_resolved": "17%"}}, "failed": {"refractive index": "an error in a change of 76%, against a bar of 3.5% and 18% for predicting no change"}}, "atoms_in_the_cell": {"C": 54, "Si": 46}, "density_g_per_cm3": 2.598, "youngs_modulus_gpa": 230.696, "mean_coordination": 3.86, "mean_bond_length_angstrom": 1.901, "formation_energy_ev_per_atom": 0.285, "pressure_gpa": -9.161, "bulk_modulus_gpa": 119.955, "shear_modulus_gpa": 97.797, "hse06_gap_between_levels_at_gamma_ev": 0.25, "failures": ["It gave no response to a field. Its gap in r²SCAN is under 0.25 eV, which is too narrow for a finite field."], "structure_from_the_learned_potential": {"cubic_cell_side_angstrom": 10.744, "positions_angstrom": {"C": [[3.953, 1.689, 0.054], [10.708, 0.717, 7.421], [5.228, 4.901, 3.462], [6.924, 3.044, 7.527], [9.091, 1.473, 2.076], [2.456, 6.121, 3.393], [6.662, 3.575, 0.933], [5.649, 9.409, 9.01], [10.72, 2.701, 4.653], [0.193, 10.468, 0.025], [10.583, 4.17, 4.222], [4.146, 8.633, 2.344], [3.969, 10.173, 2.096], [7.873, 5.89, 2.789], [4.74, 9.483, 10.243], [6.692, 0.548, 0.995], [4.527, 9.691, 3.403], [4.977, 7.153, 7.022], [4.379, 4.832, 6.46], [5.136, 4.644, 9.598], [2.744, 3.516, 4.078], [7.833, 3.502, 4.164], [1.563, 1.495, 2.174], [8.358, 5.042, 9.512], [9.732, 7.321, 0.38], [6.82, 8.034, 4.707], [4.739, 10.16, 6.134], [8.599, 1.738, 9.63], [8.216, 0.941, 5.122], [8.207, 8.623, 7.878], [7.516, 10.646, 4.221], [4.195, 6.313, 6.269], [2.044, 2.705, 7.326], [8.649, 8.956, 2.239], [2.184, 5.201, 8.813], [1.497, 5.64, 6.203], [10.533, 6.86, 8.047], [6.24, 1.716, 7.847], [2.323, 8.413, 4.799], [1.802, 10.311, 10.617], [10.226, 3.744, 7.675], [3.33, 4.194, 0.96], [9.027, 6.146, 5.82], [6.648, 7.085, 0.177], [5.221, 2.21, 5.3], [8.191, 9.959, 7.718], [1.092, 2.312, 10.109], [6.205, 6.562, 7.637], [3.384, 7.202, 10.645], [2.579, 8.76, 7.989], [9.882, 9.139, 5.39], [2.876, 1.404, 7.68], [1.831, 0.262, 5.002], [1.015, 9.115, 2.479]], "Si": [[4.903, 7.935, 0.634], [4.958, 0.184, 0.667], [7.062, 0.357, 8.747], [6.854, 4.224, 2.696], [0.812, 9.416, 4.427], [8.944, 5.061, 4.211], [6.795, 7.841, 9.02], [8.407, 8.958, 4.111], [4.897, 3.323, 0.164], [2.41, 2.56, 0.849], [2.911, 8.849, 9.904], [9.282, 10.695, 6.381], [9.492, 7.782, 6.719], [3.375, 9.91, 4.88], [6.402, 6.355, 3.881], [10.402, 5.405, 6.819], [9.579, 6.401, 9.631], [7.0, 2.472, 5.567], [4.737, 1.234, 6.766], [10.297, 8.88, 1.178], [2.456, 7.895, 2.923], [10.711, 1.192, 1.29], [9.08, 2.129, 3.907], [8.537, 3.434, 8.584], [3.502, 4.748, 2.715], [4.501, 8.923, 7.494], [1.639, 1.957, 4.016], [10.32, 0.977, 9.397], [1.636, 6.883, 7.952], [0.278, 2.429, 6.605], [1.73, 0.032, 6.998], [2.162, 10.477, 1.745], [2.619, 1.121, 9.611], [3.427, 5.465, 10.19], [2.699, 4.45, 7.142], [1.058, 3.62, 8.794], [1.462, 4.855, 4.281], [7.209, 6.589, 6.011], [7.761, 1.97, 0.638], [2.704, 6.75, 5.25], [4.462, 3.74, 4.872], [5.941, 9.738, 4.668], [8.181, 7.267, 1.407], [5.734, 4.641, 7.823], [7.815, 10.676, 2.264], [6.79, 5.181, 10.479]]}}, "structure_relaxed_by_dft": {"cubic_cell_side_angstrom": 10.744, "positions_angstrom": {"C": [[3.987, 1.698, 0.063], [10.694, 0.692, 7.43], [5.255, 4.904, 3.467], [6.769, 3.056, 7.924], [9.121, 1.484, 2.001], [2.461, 6.123, 3.4], [6.655, 3.573, 0.905], [5.639, 9.38, 9.015], [10.722, 2.718, 4.638], [0.202, 10.451, 0.015], [10.576, 4.129, 4.122], [4.135, 8.622, 2.344], [3.998, 10.183, 2.099], [7.896, 5.885, 2.764], [4.741, 9.479, 10.25], [6.776, 0.473, 0.76], [4.504, 9.676, 3.425], [4.935, 7.156, 7.005], [4.331, 4.817, 6.474], [5.104, 4.707, 9.621], [2.789, 3.487, 4.039], [7.837, 3.461, 4.048], [1.58, 1.501, 2.181], [8.364, 5.08, 9.551], [9.789, 7.319, 0.391], [6.854, 8.018, 4.701], [4.767, 10.179, 6.139], [8.655, 1.751, 9.645], [8.237, 0.909, 5.03], [8.202, 8.627, 7.869], [7.52, 10.62, 4.115], [4.124, 6.312, 6.297], [2.018, 2.698, 7.387], [8.687, 8.943, 2.203], [2.155, 5.237, 8.795], [1.396, 5.447, 6.059], [10.558, 6.907, 8.05], [6.235, 1.765, 7.969], [2.288, 8.406, 4.839], [1.826, 10.31, 10.632], [10.175, 3.732, 7.71], [3.338, 4.222, 0.955], [9.043, 6.11, 5.829], [6.638, 7.102, 0.204], [5.217, 2.212, 5.321], [8.155, 9.982, 7.726], [1.065, 2.293, 10.181], [6.196, 6.568, 7.61], [3.349, 7.213, 10.641], [2.557, 8.817, 8.004], [9.866, 9.146, 5.36], [2.864, 1.389, 7.724], [1.826, 0.266, 5.035], [1.025, 9.139, 2.495]], "Si": [[4.894, 7.94, 0.647], [4.978, 0.176, 0.647], [7.126, 0.332, 8.94], [6.86, 4.25, 2.628], [0.809, 9.439, 4.43], [8.907, 5.052, 4.178], [6.803, 7.832, 9.018], [8.432, 8.949, 4.067], [4.888, 3.354, 0.16], [2.485, 2.562, 0.91], [2.925, 8.887, 9.931], [9.258, 10.683, 6.369], [9.507, 7.801, 6.705], [3.358, 9.9, 4.906], [6.414, 6.37, 3.869], [10.411, 5.408, 6.879], [9.591, 6.428, 9.641], [6.955, 2.293, 5.157], [4.721, 1.234, 6.829], [10.344, 8.901, 1.168], [2.448, 7.908, 2.956], [0.035, 1.298, 1.151], [9.131, 2.108, 3.807], [8.531, 3.444, 8.7], [3.518, 4.762, 2.71], [4.51, 8.934, 7.503], [1.674, 1.944, 4.025], [10.312, 0.915, 9.373], [1.652, 7.031, 8.174], [0.268, 2.421, 6.651], [1.719, 0.0, 7.031], [2.182, 10.489, 1.762], [2.621, 1.115, 9.66], [3.412, 5.479, 10.187], [2.629, 4.446, 7.124], [1.011, 3.615, 8.846], [1.498, 4.809, 4.251], [7.246, 6.621, 6.042], [7.798, 2.002, 0.601], [2.611, 6.724, 5.296], [4.462, 3.778, 4.893], [5.944, 9.718, 4.641], [8.208, 7.262, 1.385], [5.661, 4.68, 7.849], [7.892, 10.651, 2.132], [6.779, 5.216, 10.485]]}}, "run_times": ["melt and quenches on learned NEPs in LAMMPS, and an anneal on PET-MAD-S 1.6, 6 runs (100 atoms): 3,178 to 3,315 s each on 4 vCPUs (Intel Xeon).", "r²SCAN+rVV10 relaxation in VASP, 6 runs (100 atoms): 334 to 1,867 s each on 16 vCPUs (AMD EPYC, Intel Xeon).", "r²SCAN response to a field in VASP, with no result, 2 runs: 43 to 71 s each on 16 vCPUs (AMD EPYC, Intel Xeon).", "r²SCAN+rVV10 elastic constants in VASP, 6 runs (100 atoms): 534 to 1,924 s each on 16 vCPUs (AMD EPYC, Intel Xeon).", "HSE06 levels in VASP, 4 runs (100 atoms): 102 to 318 s each on 16 vCPUs (AMD EPYC, Intel Xeon).", "r²SCAN optical spectrum in VASP, 4 runs (100 atoms): 310 to 461 s each on 16 vCPUs (AMD EPYC, Intel Xeon).", "r²SCAN response to a field in VASP, 2 runs (100 atoms): 782 to 1,085 s each on 16 vCPUs (AMD EPYC).", "r²SCAN+rVV10 force constants in VASP, 2 runs (100 atoms): 481 to 729 s each on 16 vCPUs (AMD EPYC)."]}